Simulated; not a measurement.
{"formula": "CdSnP2", "space_group": "I-42d", "property": "sound speeds, the Debye temperature, and rough estimates of the thermal conductivity", "method": {"name": "Christoffel's equation for sound, starting from the crystal as relaxed in r²SCAN+D4", "program": "dft", "run_in": "r²SCAN+D4", "by_quantity": ["Debye temperature, longitudinal speed of sound, transverse speed of sound: r²SCAN+D4, from the elastic constants"], "in_general": "The elastic constants, from strained cells in the ground state's own method, give the speeds and the Debye temperature. Cahill's model gives the conductivity of a glass, and Slack's formula a rough one for the crystal, with no scattering calculated and the anharmonicity guessed from Poisson's ratio. In our test on 51 measured crystals, with r²SCAN's elastic constants, Slack's was typically off by a factor of 2.6, either way. The ground state's own program gives the stresses. Our own scripts fit the elastic constants to them, and apply the published formulas."}, "values": {"longitudinal_sound_speed_of_a_polycrystal_in_km/s": 4.76, "shear_sound_speed_of_a_polycrystal_in_km/s": 2.56, "Debye_mean_of_the_sound_speeds_in_km/s": 2.83, "highest_sound_speed_in_any_direction_in_km/s": 5.08, "lowest_sound_speed_in_any_direction_in_km/s": 2.01, "acoustic_impedance_of_a_polycrystal_in_MRayl": 22.9, "Debye_temperature_from_the_elastic_constants_in_K": 287, "least_lattice_thermal_conductivity_at_300_K_by_Cahill's_model_in_W/(m_K)": 0.6, "lattice_thermal_conductivity_at_300_K_by_Slack's_formula_in_W/(m_K)": 4.3}, "structure": {"cell": {"a": 5.912, "c": 11.554}, "sites": [["Cd", "4a", 0, 0, 0], ["Sn", "4b", 0, 0, 0.5], ["P", "8d", 0.2573, 0.25, 0.125]], "relaxed_in": "r²SCAN+D4", "starting_structure": "a calculated one from the Materials Project"}, "notes_on_the_results": {"notes": ["Sound, from the elastic constants by the DFT code's r²SCAN+D4: in a polycrystal 4.76 km/s lengthwise and 2.56 in shear, from a bulk modulus of 67.0 GPa, a shear modulus of 31.6 GPa and a density of 4.82 g/cm³. Its acoustic impedance is 22.9 MRayl.", "The three waves' speeds in km/s are 4.42, 3.00 and 2.96 along a; 4.37, 3.00 and 3.00 along c. Over all directions they range from 2.01 to 5.08.", "Debye temperature: 287 K, from a mean speed of 2.83 km/s, which is over the single crystal's directions and weights the slowest waves most.", "Cahill's model gives 0.60 W/(m K) at 300 K for the conductivity that its lattice would have as a glass, which is roughly the least that it could have.", "Slack's formula gives 4.3 W/(m K) at 300 K, for 8 atoms in the primitive cell and a Grüneisen parameter of 1.75, which is only guessed from Poisson's ratio, 0.30. No scattering of phonons was calculated.", "A scan of these strained cells with the program dftd4 found no sharp step in D4."]}, "run_times": {"this_calculation": ["r²SCAN+D4 relaxation in a fixed cell for the elastic constants, 4 runs (8 atoms, 245 k-points): from 22 s (4 steps) to 45 s (6 steps) on 16 vCPUs, summing to 2.2 min.", "r²SCAN+D4 relaxation in a fixed cell for the elastic constants (8 atoms, 245 k-points, 1 step): 15 s on 4 vCPUs (AMD EPYC).", "dftd4, D4 dispersion coefficients under strain (8 atoms): 1 s on 4 vCPUs (AMD EPYC).", "Together these used 37 vCPU-minutes."]}}